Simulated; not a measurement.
{"property": "binding of a point defect to a dislocation", "host": "GaAs", "host_structure": "zinc-blende", "dislocation": "Frank partial of vacancy type", "burgers_vector": "1/3⟨111⟩, 3.27 Å long", "line": "⟨110⟩", "fault_plane": "{111}", "core": "As core", "form": "a bonding that the learned potential proposed, split or spread over 10 Å", "defect": "Fe in place of Ga", "series": ["Substitutes for Ga, and its vacancy, at the Frank partial of vacancy type (As core) in GaAs, by defect", "Fe in place of Ga at the dislocations of GaAs, by dislocation"], "definition": "The defect's energy in the perfect crystal less that at its best place found at the core, each over the same cell without it, so that a positive value means attraction. The defect is defined by the atoms added and removed, and may take any shape. The main value has the Fermi level 58% of the way up each method's own gap, which is about as near to the middle as the clean cores stay neutral in both r²SCAN and HSE06, and on each side the charge that HSE06 makes stable there, among those found. The cores' own bands keep their filling.", "cell": "A periodic cell of 616 atoms, 16.0 Å long along the line, has two straight dislocations of opposite sign, joined by a ribbon of intrinsic stacking fault. Each lies 18 Å from the nearest other, and the cell was strained to cancel its mean stress, except along the line. The two cores are chemically unlike, and can carry opposite charges, which shifts each one's electrostatic potential. One dislocation takes the defect.", "method": "Plane-wave PAW DFT in our DFT code, at 0 K, with no vibrations or spin–orbit coupling. Every run has a cutoff of 330 eV (the middle of its fade, and below the program's default for many elements), with our DFT code's larger frozen core for As, and Gaussian smearing of 0.01 eV. r²SCAN relaxed the structures, at its own lattice. The values in HSE06 and a dielectric-dependent r²SCAN hybrid (8.6% exact exchange, which is 1/ε∞ in r²SCAN) are single points on those. Each supercell's energy follows our DFT code's search for lower electronic states, magnetic ones included. The reference is a perfect supercell of 576 atoms with the same length along the line. Forces are under 0.02 eV/Å, at the k-point (¼, ¼, ¼). Charged cells have Kumagai and Oba's correction, with r²SCAN's static permittivity (a mean of 13.7), and the two cells are aligned by the potential at the atoms farthest from the cores. A charge counts only where our own test finds its carriers bound to the defect, and not spread through the cell or along a core. A carrier that only a hybrid's own relaxation would trap is missed.", "search": "At the core the learned potential PET-OMat made 63 relaxations, from unlike sites and from random leaps. At each charge of the main search another learned potential relaxed 43 starts. DFT relaxed 40 structures: the lowest of those and some sites picked for their strain or bonding, and at other charges its own lowest, and some in or beside the form in which the clean core traps a pair of carriers. The perfect crystal was searched likewise, with 4 in DFT.", "known_errors": "This kind of calculation missed its small check against measurements. In Si, r²SCAN binds neutral O 44% and neutral B 90% more strongly than measured, and neutral Au 53% more weakly, though measurements average over sites. A weaker check of sites, mostly against images of nitride alloys, passed with 9 of 10: in eight cases in GaN, AlN and diamond (four from one experiment) r²SCAN puts the solute on the observed side of the core, as its size alone would, and in GaN it picks the dislocation that gathers more Al, but not the one that gathers more Mg. Binding energies in other hosts, and the charge levels, are unchecked. In 15 repeats, a cell with 1.8 times the atoms changed r²SCAN's binding by 0.025 eV (3%) on average, and by up to 0.08 eV (20%) for a charged dopant in GaAs. In 5, a longer line changed it by 0.016 eV (1%) on average. In 29 random cases, two searches from different seeds, one twice as wide and neither with exchanges of atoms, gave main values within 0.05 eV in 25. For a vacancy and an interstitial in SiC they differed by 0.6 and 0.7 eV (19 and 66%). In 6 cases the energy at some charge differed by over 0.1 eV, so the other charges and the levels are less sure. On 67 bindings in 14 semiconductors, r²SCAN in VASP differed by 0.024 eV (2%) on average, and at most by 0.18 eV (43%), for Cu in InP. That leaves out five in which VASP ended in another spin state, and those in which it gave no value. In 58 tests of r²SCAN, PBEsol and RPBE on small cells, these settings gave forces within 0.5% of those at 600 eV with the default cores.", "doubts": ["A charged defect's binding here includes the electrostatic potential of a charged line, which depends on the distance to the other core, and in a real crystal on its screening.", "Some of these results are doubtful; see the notes after them."], "charge": {"at_the_core": 1, "in_the_perfect_crystal": -1}, "binding_energy_eV": {"r²SCAN": 0.78, "HSE06": 0.8, "dielectric-dependent r²SCAN hybrid": 0.73}, "agreement": "All find attraction. They span 0.07 eV, or 9% of their mean size.", "by_charge": {"+3": {"r²SCAN at the core": "5 As at 2.31–2.74 Å, 4.0 μB, but not stable while the clean core is neutral, so the core itself may hold these carriers", "r²SCAN in the perfect crystal": "not calculated"}, "+2": {"r²SCAN at the core": "5 As at 2.34–2.86 Å, 5.0 μB, but not stable while the clean core is neutral, so the core itself may hold these carriers", "r²SCAN in the perfect crystal": "not calculated"}, "+1": {"r²SCAN at the core": "4 As at 2.43–2.53 Å, 4.0 μB", "r²SCAN in the perfect crystal": "leaves holes in a band"}, "0": {"r²SCAN at the core": "5 As at 2.36–2.69 Å, 3.0 μB", "r²SCAN in the perfect crystal": "4 As at 2.43 Å, 5.0 μB", "binding_eV": {"r²SCAN": 0.82, "HSE06": 0.99}}, "−1": {"r²SCAN at the core": "4 As at 2.49–2.59 Å, 4.0 μB", "r²SCAN in the perfect crystal": "4 As at 2.42 Å, 4.0 μB", "binding_eV": {"r²SCAN": 0.54, "HSE06": 0.62}}, "−2": {"r²SCAN at the core": "4 As at 2.42–2.60 Å, 3.0 μB, but not stable while the clean core is neutral, so the core itself may hold these carriers", "r²SCAN in the perfect crystal": "4 As at 2.37 Å, 3.0 μB, and metastable, as freeing carriers to a band gains 0.41 eV"}}, "charge_levels": {"about": "Transitions between the charges that count, in eV above the perfect crystal's valence edge, so with no shallow, hydrogen-like ones. HSE06 has only the charges that r²SCAN makes stable, or nearly so, in or near its gap, at the core or in the crystal. The core's are given only within the window in which the clean core stays neutral, as judged by the clean array's bands and by opening or forming a bond to trap two carriers, with like trials of one. Here it's narrowed by a deeper trap, which separate runs found by relaxing a guest's charged form without the guest.", "r²SCAN": {"crystal's_gap": 0.96, "in_the_perfect_crystal": {"0/−1": 0.48}, "window": [0.5, 0.77], "at_the_core": {"+1/0": 0.59}, "binding_eV_with_the_Fermi_level_at_the_window's_ends": [0.89, 0.54]}, "HSE06": {"crystal's_gap": 1.36, "in_the_perfect_crystal": {"0/−1": 0.36}, "window": [0.74, 1.06], "at_the_core": {"+1/−1": 0.88}, "binding_eV_with_the_Fermi_level_at_the_window's_ends": [0.9, 0.62]}}, "by_place": {"about": "r²SCAN's binding at each unlike place that it relaxed, with the charge 0 there and in the perfect crystal.", "columns": ["x from the core's middle (Å)", "y", "the clean site's volume (% over the crystal's)", "nearest atoms", "binding (eV)"], "rows": [[-1.6, 4.6, -2.4, "5 As at 2.36–2.69 Å, with 3 μB, for 5 in the crystal", 0.82], [-0.6, 1.1, 2.6, "5 As at 2.34–2.82 Å", 0.59], [-0.5, 0.3, 8.1, "4 As at 2.34–2.47 Å", 0.18], [-3.1, -2.5, 16.5, "4 As at 2.48–2.56 Å", 0.13], [3.4, -0.7, -5.8, "4 As at 2.40–2.47 Å", 0.04], [-0.5, 1.1, 8.1, "5 As at 2.42–2.80 Å, with 3 μB, for 5 in the crystal", 0.03], [10.6, 9.0, -0.2, "4 As at 2.42–2.43 Å", 0.0, "between the dislocations"]]}, "structures_in_r²SCAN": {"about": "Of the main states. Atoms are given in Å from the guest, with z along the line, and at the core y normal to {111}. The crystal's nearest neighbours are 2.45 Å apart. A Löwdin charge depends on its basis, and suits only a comparison of the two places.", "clean_core": {"period_ang": 8.02, "in_8.02_ang_of_line": {"rings_of_3_4_5_or_7_atoms": {"5": 7, "7": 7}, "atoms_without_their_four_usual_neighbours": {"As bonded to 1 As and 2 Ga": 1, "As bonded to 1 As and 3 Ga": 5, "As bonded to 3 Ga": 1}}, "shortest_and_longest_bonds_ang": {"Ga–As": [2.4, 2.64], "As–As": [2.52, 2.53]}, "least_and_greatest_bond_angle_deg": [88, 135]}, "at_the_core": {"ang_from_the_core's_middle": 5.3, "side": "away from the extra half-plane (stretched)", "clean_site's_Voronoi_volume_percent_over_the_crystal's": -2.4, "clean_site's_neighbours": {"As": 4}, "electron's_potential_energy_at_the_clean_site_over_the_far_atoms'_eV": 0.05, "nearest_atoms": "4 As at 2.43–2.53 Å", "ang_off_its_site": 0.32, "host_atoms_that_moved_over_0.3_bonds": 4, "Lowdin_charge_e": 0.95, "moment_added_to_the_cell_muB": 4.0, "guest's_Hirshfeld_moment_muB": 3.34, "charge_correction_eV": 0.04, "atoms": ["Fe 0.00 0.00 0.00", "As 1.34 -0.57 1.95", "As 1.08 0.31 -2.18", "As 0.27 2.42 0.48", "As -1.93 -1.58 0.43", "Ga -3.11 -0.78 -1.56", "Ga -0.96 3.09 -1.49", "As 2.07 -2.79 0.92", "As -3.12 1.77 -1.56", "Ga 3.47 0.83 -1.69", "Ga -0.96 3.03 2.44", "Ga -3.19 -0.72 2.37", "Ga 0.56 -1.44 -3.78", "As 0.38 2.40 -3.39", "Ga 0.19 -0.32 4.18", "Ga 3.47 0.66 2.36", "As -3.16 1.80 2.43"]}, "in_the_perfect_crystal": {"nearest_atoms": "4 As at 2.42 Å", "ang_off_its_site": 0.0, "host_atoms_that_moved_over_0.3_bonds": 0, "Lowdin_charge_e": 0.96, "moment_added_to_the_cell_muB": 4.0, "guest's_Hirshfeld_moment_muB": 3.33, "charge_correction_eV": 0.05, "atoms": ["Fe 0.00 0.00 0.00", "As 1.15 -0.81 1.97", "As -0.01 2.42 0.00", "As -2.29 -0.80 0.00", "As 1.15 -0.81 -1.97", "Ga 0.02 -0.02 3.98", "Ga -2.32 -3.24 0.00", "Ga 2.28 3.26 0.00", "Ga 0.03 -0.02 -3.98", "Ga -3.47 -0.02 1.97", "Ga -1.14 3.28 1.97", "Ga -3.47 -0.02 -1.98", "Ga -1.14 3.28 -1.98", "Ga 3.45 -0.02 2.01", "Ga 1.17 -3.25 2.01", "Ga 3.45 -0.02 -2.02", "Ga 1.17 -3.24 -2.02"]}}, "notes_on_the_results": {"doubts": ["With the guest replaced by Ga again, the dislocation relaxed up to 0.13 eV below the clean cell in r²SCAN. In every method such a fall is taken off the binding of each state whose core has changed in that way, which for the main one is 0.13 eV in r²SCAN, 0.16 eV in HSE06 and 0.14 eV in the dielectric-dependent r²SCAN hybrid. A state that is only about halfway there is unsure by the whole fall, and a level includes any difference between its two charges' falls.", "Atoms over two bonds from the defect moved by up to 1.1 Å, so the core has shifted or been rebuilt, and the value holds for one defect in each 16 Å of line."]}, "run_times": ["r²SCAN relaxation of the host alone in the dipole's cell, with a search for lower electronic states, in our DFT code (616 atoms): 56 s on one H200.", "a search of a defect's sites and shapes, with the learned potential PET-OMat, 2 runs (576 to 616 atoms): 202 to 216 s each on 16 vCPUs (AMD EPYC).", "r²SCAN relaxation of the defect in the dipole's cell, with a search for lower electronic states, in our DFT code, 40 runs (616 atoms): 125 to 464 s each on one H100.", "relaxations with a learned potential, and not DFT, 10 runs (576 to 616 atoms): 3 to 13 s each on one shared H100.", "r²SCAN relaxation of the host after the guest has left, in the dipole's cell, with a search for lower electronic states, in our DFT code, 7 runs (616 atoms): 57 to 83 s each on one H100.", "HSE06 single point of the defect in the dipole's cell, with a search for lower electronic states, in our DFT code, 6 runs (616 atoms): 359 to 1,154 s each on one H100.", "HSE06 single point of the host alone in the dipole's cell, with a search for lower electronic states, in our DFT code (616 atoms): 108 s on one H200.", "HSE06 single point of the host after the guest has left, in the dipole's cell, with a search for lower electronic states, in our DFT code (616 atoms): 121 s on one H100.", "r²SCAN relaxation of carriers that the clean core traps, in the dipole's cell, with a search for lower electronic states, in our DFT code, 2 runs (616 atoms): 76 to 83 s each on one H200.", "HSE06 single point of carriers that the clean core traps, in the dipole's cell, with a search for lower electronic states, in our DFT code (616 atoms): 102 s on one H200.", "r²SCAN relaxation of carriers that the clean core traps, in the dipole's cell, with a search for lower electronic states, in our DFT code, 6 runs (616 atoms): 65 to 167 s each on one H100.", "HSE06 single point of carriers that the clean core traps, in the dipole's cell, with a search for lower electronic states, in our DFT code, 2 runs (616 atoms): 119 to 142 s each on one H100.", "dielectric-dependent r²SCAN hybrid single point of the defect in the dipole's cell, with a search for lower electronic states, in our DFT code (616 atoms): 677 s on one H100.", "dielectric-dependent r²SCAN hybrid single point of the host alone in the dipole's cell, with a search for lower electronic states, in our DFT code (616 atoms): 134 s on one H200.", "dielectric-dependent r²SCAN hybrid single point of the host after the guest has left, in the dipole's cell, with a search for lower electronic states, in our DFT code (616 atoms): 160 s on one H100.", "r²SCAN relaxation of the host alone in the perfect supercell, with a search for lower electronic states, in our DFT code (576 atoms): 41 s on one H100.", "r²SCAN relaxation of the defect in the perfect supercell, with a search for lower electronic states, in our DFT code, 3 runs (576 atoms): 116 to 162 s each on one H200.", "r²SCAN relaxation of the defect in the perfect supercell, with a search for lower electronic states, in our DFT code (576 atoms): 129 s on one H100.", "HSE06 single point of the defect in the perfect supercell, with a search for lower electronic states, in our DFT code, 2 runs (576 atoms): 608 to 630 s each on one H200.", "HSE06 single point of the host alone in the perfect supercell, with a search for lower electronic states, in our DFT code (576 atoms): 87 s on one H200.", "dielectric-dependent r²SCAN hybrid single point of the defect in the perfect supercell, with a search for lower electronic states, in our DFT code (576 atoms): 501 s on one H200.", "dielectric-dependent r²SCAN hybrid single point of the host alone in the perfect supercell, with a search for lower electronic states, in our DFT code (576 atoms): 114 s on one H200."]}